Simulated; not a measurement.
{"formula": "Fe2Mo3O12", "space_group": "P-1", "property": "magnetic ground state among collinear orders", "method": {"name": "r²SCAN+U (U = 2.5 eV on Fe and 2.7 eV on Mo)", "program": "dft", "known_error": "On oxides and halides with a U in our tests, it told rightly whether a magnet has a net moment or is an antiferromagnet in 158 of 184, missed measured ordered moments by 0.3 μB on average, and gave an order to 10 of 11 that really have none. Its competing phases and elements may have used any of our builds. Put on one zero, their energies agreed within 0.13 meV per atom in nine of ten, but about one magnetic run in fifty ended in another state."}, "notes": ["The moments are spins alone, and a site's is that within a sphere whose radius is about 0.4 of its atom's shortest bond.", "A label such as Fe1 counts that element's sites, in the structure's order.", "In our tests on oxides, the gap in r²SCAN with a U missed measured ones by 0.5 eV on average, and was about as often too wide as too narrow."], "caution": "Some of these results are doubtful; see the notes after them.", "values": {"magnetic_order": "antiferromagnetic", "kind_of_order_is_decided_in_this_method": true, "net_moment_μB_per_formula_unit": 0.0, "site_moments_μB": {"Fe1": [3.98, -3.98], "Fe2": [3.96, -3.96], "O1": [0.08, -0.08], "O3": [0.06, -0.06], "O4": [0.06, -0.06], "O6": [0.08, -0.08], "O7": [0.06, -0.06], "O9": [0.07, -0.07], "O10": [0.12, -0.12], "O11": [0.08, -0.08], "O12": [0.08, -0.08]}, "list_of_orders": [{"order": "the ground state's order (spins opposed in none of the Fe2–Fe2 pairs at 3.17 Å, all of the Fe1–Fe1 pairs at 3.19 Å, none of the Fe1–Fe2 pairs at 4.90 Å and all at 5.34 Å)", "energy_meV_per_magnetic_atom": -9.9}, {"order": "spins opposed in none of the Fe2–Fe2 pairs at 3.17 Å, all of the Fe1–Fe1 pairs at 3.19 Å, all of the Fe1–Fe2 pairs at 4.90 Å and none at 5.34 Å", "energy_meV_per_magnetic_atom": -9.0}, {"order": "spins opposed in none of the Fe2–Fe2 pairs at 3.17 Å, none of the Fe1–Fe1 pairs at 3.19 Å, all of the Fe1–Fe2 pairs at 4.90 Å and none at 5.34 Å", "energy_meV_per_magnetic_atom": -8.9}, {"order": "spins opposed in all of the Fe2–Fe2 pairs at 3.17 Å, all of the Fe1–Fe1 pairs at 3.19 Å, all of the Fe1–Fe2 pairs at 4.90 Å and none at 5.34 Å", "energy_meV_per_magnetic_atom": -8.3}, {"order": "parallel spins", "energy_meV_per_magnetic_atom": 0}]}, "structure": {"cell": {"a": 6.719, "b": 8.55, "c": 10.334, "alpha": 106.74, "beta": 101.34, "gamma": 110.22}, "sites": [["Fe", "2i", 0.0444, 0.1982, 0.007], ["Fe", "2i", 0.3577, 0.9402, 0.5971], ["Mo", "2i", 0.1685, 0.1189, 0.3324], ["Mo", "2i", 0.1846, 0.6616, 0.2543], ["Mo", "2i", 0.3992, 0.7505, 0.8677], ["O", "2i", 0.0318, 0.7641, 0.1713], ["O", "2i", 0.0754, 0.0642, 0.1379], ["O", "2i", 0.0847, 0.9445, 0.6282], ["O", "2i", 0.1423, 0.4436, 0.143], ["O", "2i", 0.2894, 0.3451, 0.4049], ["O", "2i", 0.2016, 0.7, 0.4348], ["O", "2i", 0.2684, 0.8562, 0.9745], ["O", "2i", 0.2036, 0.5302, 0.7765], ["O", "2i", 0.3595, 0.2472, 0.0238], ["O", "2i", 0.3422, 0.0397, 0.4371], ["O", "2i", 0.4626, 0.8466, 0.7365], ["O", "2i", 0.461, 0.7977, 0.2705]], "relaxed_in": "r²SCAN+U (U = 2.5 eV on Fe and 2.7 eV on Mo)", "starting_structure": "a calculated one from the Materials Project"}, "ground_state": {"method": "r²SCAN+U", "program": "dft", "energy_above_hull_meV_per_atom": 25}, "notes_on_the_results": {"notes": ["By their coarse meshes of k-points, the list's energies can be several meV off.", "The crystal's relaxation moved far from the starting structure.", "The crystal lies 25 meV per atom above another structure of this formula, one from the Materials Project in space group Pbcn.", "Spins are opposed in all of the Fe1–Fe1 pairs at 3.19 Å.", "This is the lowest state found from 40 collinear starts. The list's distances and energies, per Fe, are from rougher runs with fewer k-points, on the structure relaxed from parallel spins. With the full k-points, and relaxed only where that promised a gain, this state lies 9.9 meV per Fe below parallel spins. Relaxing this order promised next to no gain, so its structure is the one to which the parallel start relaxed. The list leaves out further states, from −8.3 up."]}}